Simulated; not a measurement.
{"formula": "YCrTeO6", "space_group": "P-31c", "property": "pair of antisites", "of": {"defect": "Cr and Te on each other's sites", "charge": 0}, "method": {"name": "r²SCAN+U (U = 1 eV on Cr) supercell, relaxed in a fixed cell", "program": "dft", "known_error": "It wasn't checked against measurement; in our tests larger cells changed it by up to 0.52 eV, and may change it by more where the two atoms aren't neighbours or leave their sites."}, "notes": ["Two nearby atoms of unlike elements, from among Cr, Te and Y, were exchanged in an antiferromagnetic supercell of 72 atoms that repeats every 10.2 Å, and all atoms were relaxed in the fixed cell.", "Only the neutral defect was calculated, though in a crystal with a gap a charged one may cost less.", "The values leave out spin–orbit coupling.", "The remaining notes are on the crystal's structure and ground state.", "In our tests on oxides, the gap in r²SCAN with a U missed measured ones by 0.5 eV on average, and was about as often too wide as too narrow.", "r²SCAN+U can choose the wrong magnetic order, or give one to a crystal that really has none."], "caution": "Some of these results are doubtful; see the notes after them.", "values": {"energy_to_exchange_two_nearby_atoms_eV": 2.57}, "structure": {"cell": {"a": 5.121, "c": 9.728}, "sites": [["Y", "2b", 0, 0, 0], ["Cr", "2c", "1/3", "2/3", 0.25], ["Te", "2d", "2/3", "1/3", 0.25], ["O", "12i", 0.009, 0.3655, 0.6403]], "relaxed_in": "r²SCAN+U (U = 1 eV on Cr)", "starting_structure": "a calculated one from the Materials Project"}, "ground_state": {"method": "r²SCAN+U", "program": "dft", "energy_above_hull_meV_per_atom": 0, "magnetic_order": "antiferromagnetic"}, "notes_on_the_results": {"notes": ["The cheapest pair is Cr–Te (2.96 Å), whose exchange takes 2.57 eV.", "The mean distance to the atoms that were nearest to each site goes from 1.99 to 1.93 Å with Te on Cr's site (6 O) and from 1.93 to 2.00 Å with Cr on Te's site (6 O, which end at 1.92 to 2.10 Å).", "The exchanged atoms' moments: Cr +2.4 μB, against +2.4 on its own site. Each is counted in a sphere whose size follows the atom's shortest bond, so part of a change can come from that. The crystal's gap in r²SCAN+U is 3.23 eV, and the swap leaves 7.0 electrons in it, about 0.6 eV above the valence band (from 0.3 to 0.9 eV in this cell), and 2.0 empty states in it, about 2.6 eV above the valence band. Further empty levels lie down to about 0.2 eV under the conduction band, and further filled levels lie up to about 0.2 eV above the valence band.", "With a U, electrons can settle in several states. Those beside the swap weren't fully searched, and no start moved an electron between atoms, so a lower state may have been missed.", "A learned potential (PET-OMat) gave DFT its first guess, and found no other low minimum by pushing the atoms around this pair, leaving aside any in which it goes back. Further pairs were relaxed only with that potential, which puts Cr–Y (3.83 Å) and Te–Y (3.83 Å) higher, though it can misrank them.", "The remaining notes are on the crystal's structure and ground state.", "Learned potentials relaxed some other structures of this formula and put them higher, and DFT didn't calculate them, so one may still be lower."]}, "run_times": {"this_property": ["The learned potential PET-OMat, relaxations of a supercell with an antisite pair (72 atoms, 3 defect positions): 79 s on 16 vCPUs (Intel Xeon).", "r²SCAN+U relaxation in a fixed cell, 2 runs (72 atoms, 9 k-points, spin-polarised): 63 s (5 steps) and 68 s (6 steps) on 16 vCPUs (AMD EPYC).", "r²SCAN+U single point, 4 runs (spin-polarised): from 16 s (36 atoms, 18 k-points) to 1.8 min (72 atoms, 3×3×3 k-mesh) on 16 vCPUs (AMD EPYC), summing to 3.1 min.", "Together these used 1.8 vCPU-hours.", "Its runs, timed or not, include those on the perfect crystal."]}}